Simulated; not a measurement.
{"formula": "Na2PtH6", "space_group": "Fm-3m", "property": "large polarons", "method": {"name": "r²SCAN, by Fröhlich's model and Feynman's solution of it, from the band masses, the Born charges and the vibrations at Γ", "program": "dft", "known_error": "In our tests on six simple semiconductors and halides, the electrons' coupling lay within 20% of the value that follows from measurements in five (listed by Devreese, arXiv:cond-mat/0004497) and was half of it in CuCl (whose measured phonon we took from memory), and holes, edges of d or f bands and compounds of Pb, Bi or Po weren't tested."}, "notes": ["Spin–orbit coupling is left out. Where an edge is made of the levels of Pt, other than s levels, it can change that carrier's mass severalfold, and the other values change with the mass.", "Masses are in electron masses, at the polar phonons' energy from each band edge, and α is the Fröhlich coupling. The model leaves out short-range forces, which can trap a carrier whatever its α.", "Here k is in the reciprocal vectors of the cell that is given.", "The remaining notes are on the crystal's structure and ground state.", "The gap in r²SCAN is typically 20 to 30% too narrow, by our tests.", "With spin–orbit coupling a gap in r²SCAN is usually too narrow, so it needn't be nearer the real one than the gap without."], "values": {"electron_frohlich_coupling": 2.35, "electron_polaron_binding_meV": 86, "electron_polaron_mass_m_e": 0.68, "hole_frohlich_coupling": 4.15, "hole_polaron_binding_meV": 157, "hole_polaron_mass_m_e": 3.9, "mean_longitudinal_polar_phonon_meV": 36}, "structure": {"cell": {"a": 7.266}, "sites": [["Na", "8c", 0.25, 0.25, 0.25], ["Pt", "4a", 0, 0, 0], ["H", "24e", 0.2251, 0, 0]], "relaxed_in": "r²SCAN", "starting_structure": "a calculated one from the Materials Project"}, "ground_state": {"method": "r²SCAN", "program": "dft", "energy_above_hull_meV_per_atom": 0, "magnetic_order": "none"}, "notes_on_the_results": {"notes": ["ε∞ is 3.13 and ε₀ is 6.65, and 1/ε∞ − 1/ε₀, as a mean over directions, is 0.169. The longitudinal polar modes that screen most lie between 24 and 234 meV. One mean stands for them only roughly.", "Electrons, at X: the conductivity mass is 0.42, and α uses ⟨√m⟩² = 0.42. Summed over the polar modes, α is 2.35, and with a mean phonon of 36 meV the length √(ħ/2mω) is 15.9 Å. The polaron is bound by 86.3 meV, and its mass is 0.68.", "Holes, at a point near k = (0.4, 0.4, 0.05): the conductivity mass is 1.1, and α uses ⟨√m⟩² = 1.3. Summed over the polar modes, α is 4.15, and with a mean phonon of 36 meV the length √(ħ/2mω) is 9.0 Å. The polaron is bound by 157 meV, and its mass is 3.9. With the band's anisotropy, the coupling adds to the polaron's mass, to first order, as α = 5.27 would in a round band. By direction and band, the masses run from about 0.53 to 6.8 or more, so one mass stands for them only roughly. The band is no ellipsoid, and by a rough estimate its warping could change the polaron's mass by a tenth to a fifth.", "Each band within 0.12 eV of an edge is calculated out to 0.4 Å⁻¹ from it, and interpolated smoothly between the calculated directions. The conductivity mass is from the carriers' mean squared speed in those bands, by Boltzmann's weights. Their kT is set to two fifths of the phonons' energy, so that a parabolic band's current would be carried at that energy.", "For the coupling and the range of masses, a band is taken as a parabola in each direction, which understates α and the polaron's mass where it flattens further out. Where it doesn't reach the phonons' energy, the parabola is fitted where it comes nearest to that, and is rough. In the coupling, a split-off band counts by its Boltzmann factor at 300 K, or is left out if it's over 0.04 eV away and flat in some direction. A polaron's mass is the conductivity mass times the factor that Feynman's whole solution gives for the ellipsoid that best fits its band."]}, "run_times": {"this_property": ["r²SCAN DFPT Γ-point phonons, permittivity and Born charges with their ground state (9 atoms, 5×5×5 k-mesh, further k-points of its own for the field's response): 14 s on 4 vCPUs (Intel Xeon).", "r²SCAN single point with band energies, 2 runs (9 atoms, 5×5×5 k-mesh): 5 s (bands at 56 k-points) and 7 s (bands at 204 k-points) on 4 vCPUs (Intel Xeon).", "Together these used 1.7 vCPU-minutes."]}}